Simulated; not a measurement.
{"formula": "CuHg2AlSe4", "space_group": "I-4", "property": "Bader charges", "method": {"name": "r²SCAN+rVV10, with Bader's analysis of the density", "program": "our DFT code", "known_error": "In our tests on over 100 crystals, our DFT code's and VASP's mean charges of an element differed by 0.01 e in the median, and by about 0.3 e at most, in perchlorates, where our DFT code's match a calculation with all the electrons."}, "notes": ["A Bader charge is not an oxidation state: in a salt it's usually smaller, and in an alloy it also counts how the atoms share the space.", "Our own script averages the atoms' charges, and gives any maximum of the density on a bond between two like atoms of a non-metal or metalloid to those atoms.", "The values leave out spin–orbit coupling.", "The remaining notes are on the crystal's structure and ground state.", "The ground state's two gaps alone don't show whether spin–orbit coupling has inverted the bands.", "r²SCAN+rVV10 puts Cu's and Ag's filled d levels too high, so such a compound's gap is typically 0.6 to 1.1 eV too narrow, and can close."], "structure": {"cell": {"a": 5.885, "c": 11.475}, "sites": [["Cu", "2a", 0, 0, 0], ["Hg", "2b", 0, 0, 0.5], ["Hg", "2c", 0, 0.5, 0.25], ["Al", "2d", 0, 0.5, 0.75], ["Se", "8g", 0.21, 0.2506, 0.8758]], "relaxed_in": "r²SCAN+rVV10", "starting_structure": "a calculated one from the Alexandria database"}, "values": {"mean_charges_e": {"Cu": 0.43, "Hg": 0.43, "Al": 2.2, "Se": -0.87}, "mean_basin_volumes_Å3": {"Cu": 15.2, "Hg": 26.2, "Al": 6.5, "Se": 31.1}}, "ground_state": {"method": "r²SCAN+rVV10", "program": "our DFT code", "energy_above_hull_meV_per_atom": 7, "magnetic_order": "none"}, "run_times": {"this_property": ["Our DFT code, r²SCAN+rVV10 single point with Bader charges (8 atoms, 200 k-points): 40 s on 4 vCPUs (AMD EPYC)."]}}